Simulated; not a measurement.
{"formula": "CuCoPdO4", "space_group": "Imma", "property": "relaxed structure and formation energy", "method": {"name": "r²SCAN+U (U = 3 eV on Cu and 2.3 eV on Co)", "program": "dft", "known_error": "On oxides, oxysalts and halides of mono- and divalent Cu in our tests, each left out of the fit of its elements' energies, it missed measured formation enthalpies by 0.02 eV per atom on average. Its competing phases and elements may have used any of our builds. Put on one zero, their energies agreed within 0.13 meV per atom in nine of ten, but about one magnetic run in fifty ended in another state."}, "notes": ["A learned potential took the relaxation's first steps, and DFT finished it. No distortion of lower symmetry was looked for, except any that an order of spins or orbitals brings, so the crystal may be unstable against one.", "The hull is built from a list of measured and predicted phases of these elements, in the same method. Most of those were relaxed by a learned potential and then loosely by DFT, which in a few left the potential's cell as it was.", "The energies of the metals with a U, and of O₂, F₂ and Cl₂, each have a shift that is fitted to measured formation enthalpies.", "A label such as O1 counts that element's sites, in the structure's order.", "Our list of phases has no other structure of this formula, so none was compared.", "r²SCAN+U puts Cu's and Ag's filled d levels too high, so such a compound's gap is typically 0.8 to 1.5 eV too narrow, and can close."], "structure": {"cell": {"a": 5.736, "b": 6.026, "c": 8.331}, "sites": [["Cu", "4e", 0, 0.25, 0.6368], ["Co", "4c", 0.25, 0.25, 0.25], ["Pd", "4a", 0, 0, 0], ["O", "8h", 0, 0.0375, 0.2414], ["O", "8i", 0.233, 0.25, 0.0195]], "relaxed_in": "r²SCAN+U (U = 3 eV on Cu and 2.3 eV on Co)", "before_relaxation": {"source": "a calculated one from the Alexandria database", "space_group": "Imma", "cell": {"a": 5.812, "b": 6.073, "c": 8.41}, "sites": [["Cu", "4e", 0, 0.25, 0.6331], ["Co", "4c", 0.25, 0.25, 0.25], ["Pd", "4a", 0, 0, 0], ["O", "8h", 0, 0.0354, 0.2439], ["O", "8i", 0.2377, 0.25, 0.0187]]}}, "values": {"formation_energy_eV_per_atom": -0.87, "energy_above_hull_meV_per_atom": 36, "band_gap_eV": 0.71, "gap_is_direct": false, "least_direct_gap_eV": 0.98, "density_g_per_cm3": 6.76, "volume_Å3_per_atom": 10.28, "magnetic_order": "none", "list_of_orders": [{"order": "no moments", "energy_meV_per_magnetic_atom": 0}, {"order": "parallel spins (3.0 μB on Co)", "energy_meV_per_magnetic_atom": 976}], "dimensions_of_bonding": 3, "is_polar": false, "nearest_neighbours_Å": {"Co–O": 1.92, "Cu–O": 2.01, "Pd–O": 2.02}, "neighbours": {"Cu": "4 O at 2.01 Å [CuO₄ tetrahedron, angles 99 to 119°]", "Co": "6 O at 1.92 Å [CoO₆ octahedron, angles 83 to 97°]", "Pd": "6 O at 2.02 Å [PdO₆ octahedron, angles 81 to 99°]", "O1": "2 Co at 1.92 Å, 1 Cu at 2.01 Å and 1 Pd at 2.02 Å", "O2": "1 Co at 1.92 Å, 1 Cu at 2.01 Å and 2 Pd at 2.02 Å"}, "shortest_distances_of_other_pairs_Å": {"Co–Co": 2.87, "Co–Pd": 2.94, "Pd–Pd": 3.01, "Cu–Pd": 3.38, "Cu–Cu": 3.43, "Cu–Co": 3.47}, "lowest_mixture_of_other_formulas": [{"formula": "CuPd3O6", "space_group": "Cmmm", "share_of_atoms": 0.476, "formation_energy_eV_per_atom": -0.661, "structure_is_from": "OQMD"}, {"formula": "Co3O4", "space_group": "Fd-3m", "share_of_atoms": 0.333, "formation_energy_eV_per_atom": -1.309, "structure_is_from": "the Materials Project"}, {"formula": "CuO", "space_group": "C2/c", "share_of_atoms": 0.191, "formation_energy_eV_per_atom": -0.813, "structure_is_from": "the Materials Project"}], "energy_above_that_mixture_meV_per_atom": 36}, "notes_on_the_results": {"notes": ["Through its 4 O, Cu shares corners with 6 Co and 6 Pd. Through its 6 O, Co shares edges with 2 Co and 4 Pd, and corners with 6 Cu. Through its 6 O, Pd shares edges with 4 Co and 2 Pd, and corners with 6 Cu.", "The formation energy is relative to Cu's fitted energy, Co's fitted energy, fcc Pd (ferromagnetic in r²SCAN, unlike the real metal; the moments lower that metal by about 10 meV per Pd atom) and O₂'s fitted energy.", "The relaxed crystal is itself among the listed phases, one from Alexandria.", "This is the lowest state found from eight collinear starts. The list's distances and energies, per Co, are from rougher runs with fewer k-points, on the structure relaxed from parallel spins. With the two compared states relaxed and with the full k-points, this state lies 563 meV per Co below parallel spins.", "Occupations of the d shells' natural orbitals, out of 1 for each spin, with U = 2.3 eV on Co and 3 eV on Cu: Cu, 0.99 × 2, 0.96 × 3 in both spins; Co, 0.99 × 3, 0.34, 0.33 in both spins.", "A run that starts from free atoms' orbitals, with high parallel spins, ends instead in a metal with moments of 2.0 μB. That lies 107 meV per atom above the lowest state that a search of the orbitals finds, with both on a starting guess that a learned potential had relaxed and DFT hadn't.", "The band gap is indirect, from Γ to the zone-boundary point k = (0, 0, 1). The least direct gap lies at a point near k = (0, 0, 0.93). Here k is in the reciprocal axes of the conventional cell."]}, "run_times": {"relaxation_and_ground_state": ["The learned potential PET-OMat, first guess at the structure, which DFT may not use (14 atoms): 17 s on 4 vCPUs (Intel Xeon).", "r²SCAN+U single point, 13 runs (14 atoms): from 8 s (75 k-points, light settings) to 30 s (5×5×5 k-mesh, spin-polarised, light settings) on 4 vCPUs (AMD EPYC), summing to 4.3 min.", "r²SCAN+U single point, 4 runs (spin-polarised): from 21 s (14 atoms, 5×5×5 k-mesh, light settings) to 31 s (28 atoms, 64 k-points, light settings) on 16 vCPUs (AMD EPYC), summing to 1.8 min.", "r²SCAN+U search for the lowest filling of the orbitals, 2 runs (14 atoms, 16 k-points, spin-polarised, light settings): 2.2 to 7.1 min each on 4 vCPUs (AMD EPYC).", "r²SCAN+U relaxation, 2 runs (14 atoms, 5×5×5 k-mesh): 10 s (6 steps) and 26 s (spin-polarised, 7 steps) on 16 vCPUs (AMD EPYC).", "r²SCAN+U single point, 2 runs (14 atoms, 4×4×4 k-mesh, spin-polarised): 35 to 70 s each on 4 vCPUs (AMD EPYC).", "r²SCAN+U single point with band energies (14 atoms, 288 k-points, bands at 176 k-points): 12 s on 16 vCPUs (AMD EPYC).", "r²SCAN+U single point with band energies, 2 runs (14 atoms, 288 k-points): 15 s (bands at 11 k-points) and 17 s (bands at 18 k-points) on 4 vCPUs (AMD EPYC).", "Together these used 1.8 vCPU-hours."]}}